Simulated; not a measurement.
{"formula": "Mn4FeO8", "space_group": "C2/m", "property": "Bader charges", "method": {"name": "r²SCAN+U (U = 1.7 eV on Mn and 2.5 eV on Fe), with Bader's analysis of the density", "program": "our DFT code", "known_error": "In our tests on over 100 crystals, our DFT code's and VASP's mean charges of an element differed by 0.01 e in the median, and by about 0.3 e at most, in perchlorates, where our DFT code's match a calculation with all the electrons."}, "notes": ["Sites are numbered by element in the order of the structure's list, and are given only where an element's atoms differ by 0.05 e or more.", "A Bader charge is not an oxidation state: in a salt it's usually smaller, and in an alloy it also counts how the atoms share the space.", "Our own script averages the atoms' charges, and gives any maximum of the density on a bond between two like atoms of a non-metal or metalloid to those atoms.", "The remaining notes are on the crystal's structure and ground state.", "In our tests on oxides, the gap in r²SCAN with a U missed measured ones by 0.5 eV on average, and was about as often too wide as too narrow.", "r²SCAN+U can choose the wrong magnetic order, or give one to a crystal that really has none."], "structure": {"cell": {"a": 10.406, "b": 5.741, "c": 6.092, "beta": 123.7}, "sites": [["Mn", "2a", 0, 0, 0], ["Mn", "2d", 0, 0.5, 0.5], ["Mn", "4e", 0.25, 0.25, 0], ["Fe", "2b", 0, 0.5, 0], ["O", "4i", 0.2588, 0, 0.2154], ["O", "4i", 0.2644, 0, 0.809], ["O", "8j", 0.0288, 0.2463, 0.8051]], "relaxed_in": "r²SCAN+U (U = 1.7 eV on Mn and 2.5 eV on Fe)", "starting_structure": "a calculated one from the Materials Project"}, "values": {"mean_charges_e": {"Mn": 1.84, "Fe": 1.87, "O": -1.16}, "charges_of_unlike_sites_e": {"Mn1": 1.81, "Mn2": 1.62, "Mn3": 1.98, "O1": -1.16, "O2": -1.08, "O3": -1.19}, "mean_basin_volumes_Å3": {"Mn": 8.1, "Fe": 7.7, "O": 13.9}}, "ground_state": {"method": "r²SCAN+U", "program": "our DFT code", "energy_above_hull_meV_per_atom": 92, "magnetic_order": "ferrimagnetic"}, "run_times": {"this_property": ["Our DFT code, r²SCAN+U single point with Bader charges (13 atoms, 288 k-points, spin-polarised): 32 s on 16 vCPUs (AMD EPYC)."]}}